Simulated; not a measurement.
{"formula": "Rb2CeAc2O6", "space_group": "C2/m", "property": "effective masses", "method": {"name": "r²SCAN without spin–orbit coupling or phonons, as the bare bands' conductivity masses, averaged over each edge's carriers at 300 K", "program": "The DFT code and BoltzTraP2 26.3.1"}, "notes": ["A carrier's mass is the harmonic mean over directions.", "The distance to the next band is the least at one k-point, among the states within 0.1 eV of the edge.", "A density-of-states mass gives the effective density of states at 300 K, and can lie under the conductivity mass where a band isn't parabolic.", "Spin–orbit coupling on its heavy atoms can change the masses markedly.", "Values are capped at 50 mₑ. A heavier mass is only rough, and the interpolation's noise can make it far too light.", "Coordinates of k are in the reciprocal axes of the conventional cell.", "The remaining notes are on the crystal's structure and ground state.", "The gap in r²SCAN is typically 20 to 30% too narrow, by our tests.", "With spin–orbit coupling a gap in r²SCAN is usually too narrow, so it needn't be nearer the real one than the gap without."], "caution": "Some of these results are doubtful; see the notes after them.", "structure": {"cell": {"a": 6.566, "b": 11.241, "c": 6.908, "beta": 106.5}, "sites": [["Rb", "4g", 0, 0.1617, 0], ["Ce", "2c", 0, 0, 0.5], ["Ac", "4h", 0, 0.3355, 0.5], ["O", "4i", 0.2406, 0, 0.3271], ["O", "8j", 0.2011, 0.1592, 0.6668]], "relaxed_in": "r²SCAN", "starting_structure": "a calculated one from the Alexandria database"}, "values": {"electron_mass_mₑ": "over 50", "electron_masses_by_direction_mₑ": {"at 2° from a": "over 50", "along b": "over 50", "at 2° from the normal to the ab plane": "over 50"}, "electron_density_of_states_mass_mₑ": 42, "effective_density_of_conduction_states_at_300_K_per_cm3": 6.7e+21, "conduction_bottom_at": "zone-boundary point k = (0.5, 0.5, −0.5)", "distance_to_the_next_conduction_band_eV": 0.2, "hole_mass_mₑ": 2.5, "hole_masses_by_direction_mₑ": {"at 17° from a": 1.1, "along b": 4.9, "at 17° from the normal to the ab plane": 8.3}, "hole_density_of_states_mass_mₑ": 3.7, "effective_density_of_valence_states_at_300_K_per_cm3": 1.8e+20, "valence_top_at": "zone-boundary point k = (0, 1, 0)", "distance_to_the_next_valence_band_eV": 0.04}, "ground_state": {"method": "r²SCAN", "program": "dft", "energy_above_hull_meV_per_atom": 67, "magnetic_order": "none"}, "notes_on_the_results": {"notes": ["The conduction band comes within 0.02 eV of its bottom at the zone-boundary point k = (0, 1, 0) too.", "Electrons, whose edge lies at the zone-boundary point k = (0.5, 0.5, −0.5): 960 mₑ at 2° from a, 2000 along b and 7300 at 2° from the normal to the ab plane, with a harmonic mean of 1800. Their band comes within 0.02 eV of that edge at the zone-boundary point k = (0, 1, 0), where the gap counts as direct. Their density-of-states mass, with all bands and valleys, is 41.6 mₑ. At the edge's own wavevector, the next band lies 0.22 eV higher. Among the states within 0.1 eV of the edge, that vertical distance falls to about 0.20 eV.", "The conduction band may be cerium's 4f, which r²SCAN misplaces."], "on_the_method": {"known_error": "We have no test on bands as narrow as its electrons', whose masses depend strongly on the functional, and whose real carriers often hop as small polarons."}}, "run_times": {"this_property": ["r²SCAN single point with band energies (11 atoms, 36 k-points, bands at 72 k-points): 43 s on 4 vCPUs (Intel Xeon).", "r²SCAN single point with band energies, 4 runs (11 atoms, 36 k-points): from 17 s (bands at 236 k-points) to 51 s (bands at 320 k-points) on 16 vCPUs (Intel Xeon), summing to 2.2 min.", "BoltzTraP2, band interpolation and Boltzmann transport (11 atoms, 11 bands, 570 irreducible k-points): 9 s on 4 vCPUs (AMD EPYC).", "Together these used 38 vCPU-minutes."]}}